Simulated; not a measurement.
{"formula": "Sr5Sn2P6", "space_group": "Pbam", "property": "electric field gradients and quadrupole couplings", "method": {"name": "r²SCAN+rVV10", "program": "dft", "known_error": "In our tests on 74 crystals, 83 quadrupole couplings of various elements lay typically 10% from the measured ones, and within 25% four times in five, though small ones can be far off."}, "notes": ["The gradients are for atoms at rest. Vzz is the tensor's principal value of largest size. A coupling is the size of eQVzz/h, for the isotope's tabulated quadrupole moment Q (Stone, IAEA, INDC(NDS)-0833, 2021). A site's number counts its element's sites in the structure's order.", "Spin–orbit coupling is left out, which can move the gradients at and beside Sn. In our tests it moved some heavy elements' by next to nothing, and Bi's in Bi₂Se₃ by over half."], "caution": "Some of these results are doubtful; see the notes after them.", "values": {"sites": {"Sr1": {"Vzz_1e21_V_per_m2": 2.42, "asymmetry": 0.73, "Vzz_axis": "at 84° to its shortest bond (to P)", "isotope": "87Sr", "quadrupole_coupling_size_MHz": 17.8, "highest_NQR_line_MHz": 2.84}, "Sr2": {"Vzz_1e21_V_per_m2": -2.22, "asymmetry": 0.94, "Vzz_axis": "at 44° to its shortest bond (to P)", "isotope": "87Sr", "quadrupole_coupling_size_MHz": 16.4, "highest_NQR_line_MHz": 2.52}, "Sr3": {"Vzz_1e21_V_per_m2": 1.52, "asymmetry": 0.54, "Vzz_axis": "at 69° to its shortest bond (to P)", "isotope": "87Sr", "quadrupole_coupling_size_MHz": 11.2, "highest_NQR_line_MHz": 1.82}, "Sn": {"Vzz_1e21_V_per_m2": -5.83, "asymmetry": 0.57}, "P1": {"Vzz_1e21_V_per_m2": -9.7, "asymmetry": 0.68}, "P2": {"Vzz_1e21_V_per_m2": 9.8, "asymmetry": 0.06}, "P3": {"Vzz_1e21_V_per_m2": 9.46, "asymmetry": 0.15}}}, "structure": {"cell": {"a": 12.171, "b": 13.851, "c": 4.128}, "sites": [["Sr", "2a", 0, 0, 0], ["Sr", "4g", 0.119, 0.2399, 0], ["Sr", "4g", 0.1266, 0.5698, 0], ["Sn", "4h", 0.2158, 0.8963, 0.5], ["P", "4g", 0.1349, 0.8069, 0], ["P", "4h", 0.0789, 0.3953, 0.5], ["P", "4h", 0.1711, 0.0748, 0.5]], "relaxed_in": "r²SCAN+rVV10", "starting_structure": "a calculated one from the Materials Project"}, "ground_state": {"method": "r²SCAN+rVV10", "program": "dft", "energy_above_hull_meV_per_atom": 0, "magnetic_order": "none"}, "notes_on_the_results": {"notes": ["Where the asymmetry is near 1, Vzz's sign and axis say little.", "The remaining notes are on the crystal's structure and ground state.", "At its size, the gap in r²SCAN+rVV10 is typically 20 to 40% too narrow, by our tests, and can be under half the real one."]}, "run_times": {"this_property": ["r²SCAN+rVV10 single point with electric field gradients (26 atoms, 81 k-points): 11 s on 16 vCPUs (AMD EPYC)."]}}